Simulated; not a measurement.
{"molecule": "WOI2", "what": "The cross section and rate for the ionisation of diiodooxotungsten by electrons, with its polarisability, in the gas", "formula": "I2OW", "about": "Each species is calculated as one molecule in vacuum, in its lowest form found. Molecules are chosen to fill series, and some have never been made.", "series": ["The ions of MOI2, in the gas", "The ions of W(O)X2, in the gas", "The ions of WOₙI2, in the gas", "The ions of WOIₙ, in the gas"], "method": {"structure": "The lowest form found of the neutral, a triplet, from starts that the learned potential OrbMol-v2 proposed. It was relaxed in ωB97X-D3(BJ), in PySCF.", "cross_section": "The binary-encounter-Bethe (BEB) model of Kim and Rudd (Phys. Rev. A 50, 3954), a formula with no fitted constant, on the binding and kinetic energies of Hartree–Fock orbitals from PySCF 2.15.1. Those are in def2-TZVP. The level with the largest share (79%) of the orbital that ωB97X-D3(BJ)'s ion lacks is moved to ωB97M-V's vertical ionisation energy, as is any that lies above that, and the others keep Hartree–Fock's energies, which are often too deep. The rates depend strongly on those levels, so they're rougher than the peak. It's the total over all the ions that a collision gives, but leaves out excitation followed by autoionisation. Orbitals of like energies are listed together. Atoms beyond Ne have that basis uncontracted, and SBKJC core potentials, after Huo and Kim (Chem. Phys. Lett. 319, 576). Ionisation from those cores is left out.", "on_G₀W₀'s_levels": "The same sum, on ωB97X-D3(BJ)'s orbitals in that basis, with their binding energies from PySCF's G₀W₀ (density-fitted, by analytic continuation), and with no level moved. Each estimates a band of the photoelectron spectrum, without spin–orbit coupling, though beyond about 20 eV a real band often breaks up into satellites. Levels that DFT puts deeper than 40 eV only keep DFT's energies, and are marked so. A level's make-up is Löwdin's, in the free atoms' orbitals. Each spin has levels of its own, which only roughly stand for the ion's multiplets.", "dipole_and_polarisability": "ωB97M-V without its VV10 term, in PySCF, with all electrons in x2c-TZVPPall and diffuse functions. The polarisability is the electronic part alone, from the dipole in small static fields."}, "checks_against_measurements": ["On 1 measured peak cross section of a transition metal's compound, BEB on Hartree–Fock's levels is off by 0.30 Å² (2.0%), but that is too few to judge. BEB on G₀W₀'s levels is off by 9.7%.", "The rates, and the cross sections away from the peak, aren't checked.", "On 23 measured first photoelectron bands of transition metals' compounds (mostly closed shells), G₀W₀ is off by a mean of 0.25 eV (2.6%) and at most 0.7 eV, which passes the limit of 5% that was set beforehand. Their deeper levels aren't checked.", "On 16 measured polarisabilities (of hydrides, halides, three metallocenes and OsO4), ωB97M-V is off by a mean of 0.31 Å³ (3.6%), which passes the limit of 6% that was set beforehand, as do its trends. It had no case like this one, so this counts as unchecked."], "doubts": ["Some of these results are doubtful; see the notes after them."], "vertical_ionisation_energy_eV": {"ωB97M-V": 8.5, "PBE0-D3(BJ)": 8.28, "r²SCAN-D4": 8.08, "B2GP-PLYP-D3(BJ)": 8.03, "CCSD(T)": 8.13}, "Hartree–Fock_orbitals_[binding_eV,kinetic_eV,electrons]": [[9.5, 25.1, 1, "moved to the ionisation energy"], [10.6, 14.6, 2], [10.9, 13.1, 2], [11.0, 19.7, 1], [11.2, 13.7, 2], [11.8, 22.2, 1], [11.9, 31.2, 1], [12.0, 19.3, 1], [13.0, 16.5, 1], [13.6, 21.3, 1], [13.6, 35.1, 1], [14.2, 46.8, 1], [15.3, 46.3, 1], [16.1, 62.7, 1], [16.2, 57.2, 2], [16.6, 66.1, 1], [24.7, 11.1, 4], [33.8, 80.9, 1], [35.5, 84.5, 1], [53.6, 50.9, 2], [56.3, 49.3, 1], [58.0, 49.3, 3], [95.1, 36.9, 1], [97.6, 36.3, 1], [561.1, 794.6, 2]], "BEB_cross_section_Å²": {"10 eV": 0.171, "12 eV": 1.0, "15 eV": 3.55, "20 eV": 7.4, "30 eV": 11.9, "50 eV": 14.8, "70 eV": 15.0, "100 eV": 14.1, "200 eV": 10.8, "500 eV": 6.17, "1000 eV": 3.7}, "its_peak": {"eV": 63, "Å²": 15.0}, "BEB_rate_coefficient_for_Maxwellian_electrons_m³_per_s": {"kT = 2 eV": {"value": 5.9e-16, "with_the_methods'_highest_and_lowest_ionisation_energies": [5.9e-16, 6.6e-16]}, "kT = 3 eV": {"value": 4.5e-15, "with_the_methods'_highest_and_lowest_ionisation_energies": [4.5e-15, 4.7e-15]}, "kT = 5 eV": {"value": 2.7e-14, "with_the_methods'_highest_and_lowest_ionisation_energies": [2.7e-14, 2.8e-14]}, "kT = 10 eV": {"value": 1.2e-13, "with_the_methods'_highest_and_lowest_ionisation_energies": [1.2e-13, 1.3e-13]}}, "on_G₀W₀'s_levels": {"G₀W₀_levels_[binding_eV,kinetic_eV,electrons,make-up]": [[8.3, 32.7, 1, "56% I 5p, 43% W 5d"], [9.6, 35.5, 1, "64% W 5d"], [10.2, 15.7, 2, "96% I 5p"], [10.5, 13.9, 2, "90% I 5p"], [10.7, 13.8, 1, "95% I 5p"], [10.7, 16.1, 1, "90% I 5p"], [10.7, 17.9, 1, "80% I 5p"], [11.2, 22.7, 2, "80% I 5p"], [11.4, 26.1, 1, "55% W 5d, 44% I 5p"], [12.3, 17.3, 1, "72% I 5p"], [12.6, 18.9, 1, "67% I 5p"], [13.8, 53.4, 3, "69% O 2p, 27% W 5d"], [13.9, 49.0, 1, "58% O 2p, 33% W 5d"], [14.1, 63.6, 2, "68% O 2p"], [21.3, 11.3, 4, "91% I 5s"], [28.8, 84.0, 2, "80% O 2s"], [49.4, 50.5, 2, "100% W 5p", "DFT's"], [51.3, 49.6, 4, "97% W 5p", "DFT's"], [86.3, 37.2, 2, "98% W 5s", "DFT's"], [524.5, 793.9, 2, "100% O 1s", "DFT's"]], "BEB_cross_section_Å²": {"10 eV": 0.203, "12 eV": 1.59, "15 eV": 4.66, "20 eV": 8.96, "30 eV": 13.9, "50 eV": 16.9, "70 eV": 17.0, "100 eV": 16.0, "200 eV": 12.1, "500 eV": 6.87, "1000 eV": 4.12}, "its_peak": {"eV": 60, "Å²": 17.2}, "BEB_rate_coefficient_for_Maxwellian_electrons_m³_per_s": {"kT = 2 eV": 8e-16, "kT = 3 eV": 5.8e-15, "kT = 5 eV": 3.3e-14, "kT = 10 eV": 1.5e-13}, "agreement": "Its first level, at 8.30 eV, is 3% below ωB97M-V's vertical ionisation energy without its spin–orbit shift. Its peak is 14% above that on Hartree–Fock's levels, and its rate at kT = 3 eV is 31% above theirs."}, "in_ωB97M-V": {"dipole_moment_D": 1.02, "mean_polarisability_Å³": 17.1}, "atoms_in_ωB97X-D3(BJ)_Å": "W 0.000 0.000 0.000; O 0.378 -1.624 0.091; I -2.374 0.645 -0.801; I 1.826 1.706 0.669", "notes_on_the_results": {"doubts": ["ωB97M-V is 0.37 eV from CCSD(T) for the vertical ionisation energy, so the main value is unsure."]}, "run_times": ["ωB97X-D3(BJ) relaxations of a neutral species, with its vibrations, and its single points in four functionals and with spin–orbit coupling, and its ions at that structure, its Hartree–Fock orbitals and its dipole in small fields, in PySCF (4 atoms): 1,329 s on 8 vCPUs (AMD EPYC).", "ωB97X-D3(BJ) single points of a neutral and its cation, with the neutral's Hartree–Fock orbitals and G0W0 levels, in PySCF (4 atoms): 57 s on 8 vCPUs (Intel Xeon)."]}